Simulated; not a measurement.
{"formula": "ZnMnAl4Se8", "space_group": "C2", "property": "lattice thermal conductivity", "of": {"temperature_K": 300}, "method": {"name": "the phonons' Boltzmann equation with three-phonon, four-phonon and isotope scattering but none by spins, and wave-like tunnelling between branches, on forces from r²SCAN", "program": "The DFT code, phono3py 4.13 and FourPhonon 1.3, with our own scripts for the force constants", "known_error": "In our test of r²SCAN near 300 K on 44 crystals that are bonded in three dimensions, it lay typically 13% above single crystals' measured values and 50% above polycrystals', and one in ten was off by a factor of 2. None of those was a metal or a magnet, or held hydrogen."}, "notes": ["The crystal is taken as perfectly ordered, and any mixing of its elements on one kind of site, as in a solid solution, would usually lower the conductivity, and greatly if their masses differ widely.", "The conductivity is a mean over directions, for the perfect lattice as it is at 0 K, whether or not that survives to this temperature.", "The force constants were fitted to the forces in 70 randomly displaced supercells, with Born charges found by perturbation theory with PBEsol+U, on the crystal as relaxed in that, with a U of 3.9 eV on Mn.", "The strongest bonds set the cubic forces' share, which says little of a loosely held atom.", "The carriers' medians are weighted by the heat that each mode carries, and that of the free path needn't be the product of the other two. These medians follow whichever modes still carry the heat, so more scattering can raise them.", "Branches are counted from the lowest at each wavevector.", "The phonons' mesh has 490 wavevectors, and a listed mode's share of the heat is that of all its equivalent wavevectors together. The modes nearest Γ also stand for the longer waves that the mesh misses, so their shares, and those of the lowest frequencies, depend on the mesh.", "Tunnelling between branches is in the conductivity, and is left out of the shares of the heat and of the medians.", "The grains' walls are taken to scatter every phonon. The values by axis within one grain include tunnelling.", "An element's sites are numbered in the order in which the structure lists them.", "The heat capacity and the diffusivity too are the vibrations' alone.", "Wavevectors q are in the reciprocal axes of the conventional cell.", "The remaining notes are on the crystal's structure and ground state.", "r²SCAN can choose the wrong magnetic order, or give one to a crystal that really has none."], "caution": "The crystal's structure or ground state is in some doubt; see the notes after the results.", "values": {"conductivity_W_per_m_K": 6.9, "conductivity_by_axis_W_per_m_K": {"a": 6.4, "b": 8.0, "c": 6.2}, "isotopically_pure_conductivity_W_per_m_K": 7.0, "conductivity_in_100_nm_grains_W_per_m_K": 3.4, "conductivity_by_axis_within_one_100_nm_grain_W_per_m_K": {"a": 3.2, "b": 3.9, "c": 3.1}, "frequency_below_which_heat_is_carried_in_100_nm_grains_cm-1": {"50%": 50, "90%": 110}, "percent_of_heat_by_the_lowest_three_branches_in_100_nm_grains": 65, "lattice_thermal_diffusivity_mm2_per_s": 4.5, "isochoric_heat_capacity_MJ_per_m3_K": 1.53, "heat_carriers": {"median_free_path_nm": 110, "median_speed_km_per_s": 2.3, "median_lifetime_ps": 45, "percent_of_heat_capacity_that_carries_half_the_heat": 0.94}, "frequency_below_which_heat_is_carried_cm-1": {"50%": 39, "90%": 80}, "percent_of_heat_by_frequency_cm-1": {"0 to 20": 13, "20 to 40": 38, "40 to 60": 32, "60 to 80": 7, "80 to 100": 3, "100 to 120": 3, "over 120": 4}, "percent_of_heat_by_branch": {"1": 31, "2": 27, "3": 22, "4": 6, "5": 2, "6": 1, "7 to 42": 11}, "modes_that_carry_the_most_heat": [{"branch": 3, "at": "q = (0, 1/5, 0)", "equivalent_wavevectors": 2, "frequency_cm-1": 24, "speed_km_per_s": 3.8, "lifetime_ps": 110, "percent_of_heat": 2.2}, {"branch": 3, "at": "q = (0, 0, 1/7)", "equivalent_wavevectors": 2, "frequency_cm-1": 25, "speed_km_per_s": 4.0, "lifetime_ps": 90, "percent_of_heat": 1.9}, {"branch": 3, "at": "q = (1/7, 1/5, 0)", "equivalent_wavevectors": 4, "frequency_cm-1": 39, "speed_km_per_s": 4.2, "lifetime_ps": 45, "percent_of_heat": 1.9}, {"branch": 3, "at": "q = (0, 1/5, 1/7)", "equivalent_wavevectors": 4, "frequency_cm-1": 38, "speed_km_per_s": 4.2, "lifetime_ps": 45, "percent_of_heat": 1.8}, {"branch": 3, "at": "q = (1/7, 0, 0)", "equivalent_wavevectors": 2, "frequency_cm-1": 25, "speed_km_per_s": 4.0, "lifetime_ps": 88, "percent_of_heat": 1.8}, {"branch": 2, "at": "q = (0, 1/5, 1/7)", "equivalent_wavevectors": 4, "frequency_cm-1": 20, "speed_km_per_s": 2.5, "lifetime_ps": 120, "percent_of_heat": 1.7}, {"branch": 2, "at": "q = (0, 1/5, 0)", "equivalent_wavevectors": 2, "frequency_cm-1": 17, "speed_km_per_s": 2.7, "lifetime_ps": 150, "percent_of_heat": 1.5}, {"branch": 2, "at": "q = (1/7, 1/5, 0)", "equivalent_wavevectors": 4, "frequency_cm-1": 20, "speed_km_per_s": 2.4, "lifetime_ps": 110, "percent_of_heat": 1.5}], "heat_capacity_weighted_anharmonic_linewidth_percent_of_frequency": 0.79, "cubic_forces_at_classical_thermal_displacements_percent_of_harmonic": 18, "four_phonon_percent_of_heat_carrying_phonons_scattering": 8, "tunnelling_percent_of_conductivity": 1}, "structure": {"cell": {"a": 7.966, "b": 10.873, "c": 7.969, "beta": 89.98}, "sites": [["Zn", "2a", 0, 0, 0], ["Mn", "2b", 0, 0.5009, 0.5], ["Al", "2a", 0, 0.5012, 0], ["Al", "2b", 0, 0.9996, 0.5], ["Al", "4c", 0.2494, 0.7504, 0.247], ["Se", "4c", 0.0031, 0.1305, 0.2554], ["Se", "4c", 0.0057, 0.6341, 0.7608], ["Se", "4c", 0.2402, 0.8665, 0.5027], ["Se", "4c", 0.2437, 0.3704, 0.0057]], "relaxed_in": "r²SCAN", "starting_structure": "a guess, made by putting other elements into another crystal's structure, and relaxing or resizing it with learned potentials"}, "ground_state": {"method": "r²SCAN", "program": "dft", "energy_above_hull_meV_per_atom": 1, "magnetic_order": "antiferromagnetic"}, "notes_on_the_results": {"notes": ["The forces are those of the antiferromagnetic state that was calculated, at 0 K. Its spins then have less symmetry than the crystal, so the fit averages the force constants over their domains, and misses the harmonic forces by 0.7%. Heat that the spins carry is left out, and so is their scattering of phonons. That scattering would lower the lattice's part, above all where the spins are disordered. In our test at 300 K, MnF₂, MnO and MnTe, and NiO and Fe₂O₃ with a U, came out at 0.7 to 1.4 times their measured conductivities, but Cr₂O₃ at 3.4 times.", "The conductivity would be 9% higher without four-phonon scattering, and unchanged in the relaxation-time approximation.", "Our own correction for the longest sound waves, which phono3py's mesh samples poorly, gives 13% of the conductivity.", "By the fitted force constants, the lowest optical mode at Γ is 55 cm⁻¹, with 66% of its kinetic energy on Se (24% on Se2 and 22% on Se1), 12% on Zn, 11% on Mn and 11% on Al; and the lowest mode of the waves that double the cell, at q = (0, 0, 1/2), is 37 cm⁻¹, moving the atoms mostly along a, with 71% of its kinetic energy on Se (33% on Se4 and 20% on Se2), 15% on Zn and 13% on Al. Under 40 cm⁻¹ the fit can be off by tens of cm⁻¹, and can hide a weak instability. A mode can be low because its atoms are heavy, so these shares needn't show which atom is held most loosely.", "A separate calculation of its harmonic spectrum, by frozen waves, found no imaginary mode at its own wavevectors.", "The remaining notes are on the crystal's structure and ground state.", "Without a U, the gap in r²SCAN of a compound with moments on an open d shell can be several times too narrow."]}, "run_times": {"this_property": ["Drawing of randomly displaced supercells: 2 s on 4 vCPUs (AMD EPYC).", "r²SCAN single point, 74 runs (spin-polarised): from 32 s (84 atoms, 4 k-points) to 3.8 min (140 atoms, 2 k-points) on 16 vCPUs, summing to 1.7 h.", "PBEsol+U single point, 2 runs (28 atoms, spin-polarised): 24 s (16 k-points) and 60 s (72 k-points) on 16 vCPUs (Intel Xeon).", "PBEsol+U relaxation (28 atoms, 16 k-points, spin-polarised, 5 steps): 32 s on 16 vCPUs (Intel Xeon).", "PBEsol+U single point with band energies, 3 runs (28 atoms, 72 k-points, spin-polarised): from 60 s (bands at 30 k-points) to 2.2 min (bands at 86 k-points) on 16 vCPUs, summing to 5.2 min.", "PBEsol+U DFPT permittivity and Born charges with their ground state (28 atoms, 24 k-points, further k-points of its own for the field's response, spin-polarised): 7.9 min on 16 vCPUs (AMD EPYC).", "phono3py and FourPhonon, phonon Boltzmann transport with three-phonon scattering and randomly sampled four-phonon processes, after a fit of force constants to given forces (14 atoms, 490 three-phonon q-points): 7.0 min on 16 vCPUs (Intel Xeon).", "Together these used 34 vCPU-hours."]}}